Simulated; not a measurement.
{"formula": "GaSb0.378As0.622", "space_group": "F-43m", "property": "random alloy", "of": {"alloy": "GaSb1-xAsx", "x": 0.622}, "method": {"name": "r²SCAN+rVV10 on a special quasirandom cell of 90 atoms, at 0 K and without the entropy of mixing; the gap is HSE06's without spin–orbit coupling, self-consistent on one k-point, plus what a dense mesh adds in the end members, and with degenerate band edges averaged", "program": "The DFT code, and icet 4.0 for the arrangement", "known_error": "In our tests on 14 alloys of tetrahedral semiconductors, the gap (with spin–orbit coupling, where that was calculated) was on average 0.2 eV narrower than the measured one (mostly at low temperature); outside the nitrides the bowing was on average 0.1 eV off, and usually too small; and six alloys' interaction parameters lay on average 0.03 eV from those fitted to phase diagrams, usually above."}, "notes": ["The distances are means over each shared site's 4 nearest atoms.", "Our list of phases has no other structure of this formula, so none was compared."], "structure": {"cell": {"a": 5.82}, "sites": [["Ga", "4a", 0, 0, 0], [{"Sb": 0.378, "As": 0.622}, "4c", 0.25, 0.25, 0.25]], "relaxed_in": "r²SCAN+rVV10", "starting_structure": "one between the relaxed GaSb and GaAs, both begun in the structure of GaSb, which is a calculated one from the Materials Project"}, "values": {"band_gap_eV": 0.96, "band_gap_with_spin_orbit_eV": 0.81, "gap_type": "direct", "valence_top_at": "Γ", "conduction_bottom_at": "Γ", "gaps_to_the_conduction_edge_at_other_points_eV": {"L": 1.32}, "bowing_at_this_x_eV": 1.16, "end_members_gaps_in_this_structure_eV": {"GaSb": 0.87, "GaAs": 1.45}, "mixing_energy_meV_per_atom": 24.6, "interaction_parameter_eV_per_shared_site": 0.209, "formation_energy_eV_per_atom": -0.328, "density_g_per_cm3": 5.47, "volume_Å3_per_atom": 24.64, "volume_above_vegards_law_percent": 0.0, "mean_nearest_neighbour_distances_Å": {"Ga–Sb": 2.61, "Ga–As": 2.47}}, "ground_state": {"method": "r²SCAN+rVV10", "program": "dft", "energy_above_hull_meV_per_atom": 25}, "notes_on_the_results": {"notes": ["The gap with spin–orbit coupling is HSE06's, less the 0.15 eV that the coupling takes from r²SCAN+rVV10's gap in this cell.", "The structure is the supercell's average, in GaSb's symmetry, and the atoms lie up to 0.21 Å from its sites. A learned potential took the relaxation's first steps, and DFT finished it.", "The formation energy is relative to α-Ga, rhombohedral Sb and grey As."]}, "run_times": {"this_property": ["r²SCAN+rVV10 single point, 7 runs (2 atoms): from 2 s (6×6×6 k-mesh) to 8 s (9×9×9 k-mesh) on 4 vCPUs, summing to 36 s.", "r²SCAN+rVV10 relaxation, 2 runs (2 atoms, 7×7×7 k-mesh, 4 steps): 6 to 8 s each on 4 vCPUs.", "r²SCAN+rVV10 relaxation (90 atoms, 2×2×2 k-mesh, 4 steps): 14 min on 16 vCPUs (AMD EPYC).", "r²SCAN+rVV10 single point with band energies, 6 runs (2 atoms): from 2 s (6×6×6 k-mesh, bands at 68 k-points) to 14 s (7×7×7 k-mesh, bands at 83 k-points) on 4 vCPUs, summing to 29 s.", "r²SCAN+rVV10 single point with band energies (90 atoms, 1 k-point, bands at 9 k-points): 7.7 min on 16 vCPUs (AMD EPYC).", "r²SCAN+rVV10+SOC single point with band energies, 4 runs (2 atoms): from 7 s (6×6×6 k-mesh, bands at 8 k-points) to 12 s (6×6×6 k-mesh, with a search for the band edges) on 4 vCPUs, summing to 36 s.", "r²SCAN+rVV10+SOC single point with band energies (90 atoms, 1 k-point, bands at 1 k-point): 23 min on 32 vCPUs (AMD EPYC).", "The learned potential PET-MAD, relaxations of the shaken end members, with the choice of their supercell (90 atoms): 40 s on 4 vCPUs (AMD EPYC).", "HSE06 single point with band energies, 4 runs (2 atoms, bands at 4 k-points): from 9 s to 22 s (both of those: 7×7×7 k-mesh) on 16 vCPUs (AMD EPYC), summing to 51 s.", "icet and the learned potential PET-MAD, search for a special quasirandom structure, and its relaxation to start DFT from (90 atoms): 42 s on 4 vCPUs (AMD EPYC).", "HSE06 single point with unfolded bands (90 atoms, 1 k-point, bands at 3 k-points): 34 min on 32 vCPUs (AMD EPYC).", "Together these used 37 vCPU-hours.", "Of these, the runs added for a random alloy's supercell used 37 vCPU-hours.", "Its runs, timed or not, include those on its pure end members."]}}